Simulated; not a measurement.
{"formula": "Ba2GaO3F", "space_group": "P4/nmm", "property": "relaxed structure and formation energy", "method": {"name": "r²SCAN", "program": "dft", "known_error": "On oxides and halides in our tests, it missed measured formation enthalpies by 0.07 eV per atom and volumes by 1% on average. Its competing phases and elements may have used one too. Put on one zero, their energies agreed within 0.13 meV per atom in nine of ten, but about one magnetic run in fifty ended in another state."}, "notes": ["A learned potential took the relaxation's first steps, and DFT finished it. No distortion of lower symmetry was looked for, except any that an order of spins or orbitals brings, so the crystal may be unstable against one.", "The hull is built from a list of measured and predicted phases of these elements, in the same method. Most of those were relaxed by a learned potential and then loosely by DFT, which in a few left the potential's cell as it was.", "A label such as Ba1 counts that element's sites, in the structure's order.", "The formation energy is relative to bcc Ba, α-Ga, O₂ molecules and F₂ molecules.", "Our list of phases has no other structure of this formula, so none was compared.", "The gap in r²SCAN is typically 20 to 30% too narrow, by our tests."], "structure": {"origin_choice": 2, "cell": {"a": 3.933, "c": 14.173}, "sites": [["Ba", "2c", 0.25, 0.25, 0.1031], ["Ba", "2c", 0.25, 0.25, 0.3775], ["Ga", "2c", 0.25, 0.25, 0.7762], ["O", "2c", 0.25, 0.25, 0.9095], ["O", "4f", 0.75, 0.25, 0.2497], ["F", "2c", 0.25, 0.25, 0.5725]], "relaxed_in": "r²SCAN", "before_relaxation": {"source": "a calculated one from the Open Quantum Materials Database", "space_group": "P4/nmm", "origin_choice": 2, "cell": {"a": 3.946, "c": 14.078}, "sites": [["Ba", "2c", 0.25, 0.25, 0.1028], ["Ba", "2c", 0.25, 0.25, 0.379], ["Ga", "2c", 0.25, 0.25, 0.7759], ["O", "2c", 0.25, 0.25, 0.9112], ["O", "4f", 0.75, 0.25, 0.2506], ["F", "2c", 0.25, 0.25, 0.572]]}}, "values": {"formation_energy_eV_per_atom": -2.925, "energy_above_hull_meV_per_atom": 42, "cohesive_energy_eV_per_atom": 5.26, "band_gap_eV": 2.76, "gap_is_direct": false, "least_direct_gap_eV": 3.25, "density_g_per_cm3": 6.23, "volume_Å3_per_atom": 15.66, "magnetic_order": "none", "dimensions_of_bonding": 3, "is_polar": false, "nearest_neighbours_Å": {"Ga–O": 1.89, "Ba–O": 2.67, "Ba–F": 2.76}, "neighbours": {"Ba1": "9 O (1 at 2.74, 4 at 2.79 and 4 at 2.86 Å)", "Ba2": "4 O at 2.67 Å and 5 F (1 at 2.76 and 4 at 2.87 Å)", "Ga": "5 O (1 at 1.89 and 4 at 2.00 Å) [GaO₅ square pyramid]", "O1": "1 Ga at 1.89 Å and 5 Ba (1 at 2.74 and 4 at 2.79 Å)", "O2": "2 Ga at 2.00 Å (159° apart) and 4 Ba (2 at 2.67 and 2 at 2.86 Å)", "F": "5 Ba (1 at 2.76 and 4 at 2.87 Å)"}, "shortest_distances_of_other_pairs_Å": {"Ba–Ga": 3.26, "Ba–Ba": 3.89, "Ga–Ga": 3.93}, "lowest_mixture_of_other_formulas": [{"formula": "Ba3GaO4F", "space_group": "I4/mcm", "share_of_atoms": 0.551, "formation_energy_eV_per_atom": -2.958, "structure_is_by_analogy": true}, {"formula": "Ba3Ga4O9", "space_group": "P-1", "share_of_atoms": 0.327, "formation_energy_eV_per_atom": -2.528, "structure_is_from": "the Materials Project"}, {"formula": "BaF2", "space_group": "Fm-3m", "share_of_atoms": 0.122, "formation_energy_eV_per_atom": -4.183, "structure_is_from": "the Materials Project"}], "energy_above_that_mixture_meV_per_atom": 42}, "notes_on_the_results": {"notes": ["Through its 9 O, Ba1 shares faces with 5 Ba and 4 Ga, edges with 4 Ba, and corners with 8 Ba and 1 Ga. Through its 4 O and 5 F, Ba2 shares faces with 5 Ba, edges with 4 Ba and 4 Ga, and corners with 8 Ba. Through its 5 O, Ga shares faces with 4 Ba, edges with 4 Ba, and corners with 1 Ba and 4 Ga (Ga–O–Ga 159°).", "No moments survive from a start with parallel spins.", "The band gap is indirect, from M to Γ. The least direct gap lies at Γ."]}, "run_times": {"relaxation_and_ground_state": ["The learned potential PET-MAD, first guess at the structure, which DFT may not use (14 atoms): 11 s on 4 vCPUs (AMD EPYC).", "r²SCAN single point, 2 runs (14 atoms): 12 s (196 k-points) and 15 s (50 k-points, spin-polarised) on 4 vCPUs (AMD EPYC).", "r²SCAN relaxation (14 atoms, 50 k-points, 6 steps): 16 s on 4 vCPUs (AMD EPYC).", "r²SCAN single point with band energies, 2 runs (14 atoms, 50 k-points): 11 s (bands at 41 k-points) and 12 s (bands at 9 k-points) on 4 vCPUs (AMD EPYC).", "Together these used 5.1 vCPU-minutes."]}}